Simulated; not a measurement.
{"formula": "CsTaB2O6", "space_group": "Pmn2_1", "property": "point defect", "of": {"defect": "N on O's site", "site": ["O", "2a", 0, 0.4806, 0.7402]}, "method": {"name": "DD-RSH-CAM supercell at one k-point, with the atoms held where r²SCAN left them after a search in PBEsol, and corrected for its size", "program": "VASP 6.6.1, with our DFT code for the band gap and the permittivities, and pydefect 0.10.1 for the correction", "known_error": "Four deep acceptors' levels were 0.4 to 1.2 eV deeper than measured."}, "notes": ["Only the nearest neighbours are listed, so longer bonds may be left out.", "The remaining notes are on the crystal's structure and ground state.", "In a wide-gap oxide of Ti, V, Nb, Ta, Mo or W, the gap in r²SCAN is typically 0 to 15% below the measured edge of absorption, by our tests."], "caution": "Some of these results are doubtful; see the notes after them.", "structure": {"cell": {"a": 7.606, "b": 3.91, "c": 9.834}, "sites": [["Cs", "2a", 0, -0.0164, 0], ["Ta", "2a", 0, 0.5592, 0.3852], ["B", "4b", 0.1626, 0.4938, 0.6741], ["O", "2a", 0, 0.0382, 0.3827], ["O", "2a", 0, 0.4806, 0.7402], ["O", "4b", 0.1756, 0.5334, 0.5378], ["O", "4b", 0.1914, 0.5368, 0.2517]], "relaxed_in": "r²SCAN", "starting_structure": "a measured one from the Crystallography Open Database"}, "values": {"host_band_gap_eV": 7.02, "stable_charges": [1, 0, -1], "transition_levels": [{"charges": "+1/0", "above_valence_band_eV": 1.75, "below_conduction_band_eV": 5.27}, {"charges": "0/-1", "above_valence_band_eV": 3.91, "below_conduction_band_eV": 3.11}]}, "ground_state": {"method": "r²SCAN", "program": "our DFT code", "energy_above_hull_meV_per_atom": 0, "magnetic_order": "none"}, "notes_on_the_results": {"notes": ["Charges from +1 to −1 were calculated, in a supercell of 80 atoms whose images lie 10.9 Å apart. There, at one mean-value k-point, away from Γ, VASP relaxed eleven defect structures with PBEsol, and then, with r²SCAN, the best at each charge that the defect held. A relaxation stops, often at its first step in the second functional, once it is predicted to gain under 4 meV more in the first or 8 meV in the second, and that gain is counted. One that runs out of steps may have up to 50 meV left. The size correction (after Kumagai and Oba) uses a static permittivity of 10 to 22 by axis. Of three sites it is on the one that is lowest at a charge of −1, by 0.17 and 0.32 eV in PBEsol. Its other charges were started only there, and on another site its levels may differ. Of the four sites that O has, only three were calculated.", "VASP then ran DD-RSH-CAM on three of the defect's structures and on the perfect cell, with the atoms held. Those are the states that were stable in r²SCAN or might become so, and the hybrid hasn't tested any other charge. The valence-band top is the perfect cell's highest level, moved by r²SCAN's step from its k-point to the true top, and the gap of 7.0 eV is DD-RSH-CAM's by our DFT code. These values leave out spin–orbit coupling, which narrows the ground state's gap by 0.05 eV. DD-RSH-CAM's share of exact exchange falls from 100% at short range to 31% at long range, which is the inverse of the crystal's electronic permittivity, and is half way between at 0.4 Å. Where a band edge is made of d levels whose shell isn't full, DD-RSH-CAM's gap can be far too wide: by 1 to 3 eV in the monoxides from MnO to NiO (Liu et al., 2020, J. Phys.: Condens. Matter 32, 015502). In our tests it is 0.7 eV too wide in TiO₂, whose shell is empty, and in LiCoO₂, whose cobalt has no moment, it is 6.5 eV where HSE06 gives 4.2.", "As the Fermi level rises through the gap, the defect's charge goes from +1 to 0, then −1. (+1/0) lies 1.75 eV above the valence-band top and 5.27 eV below the conduction-band bottom. (0/−1) lies 3.91 eV above the valence-band top and 3.11 eV below the conduction-band bottom.", "Counting from the valence-band top, the study from r²SCAN's energies, in HSE06's gap of 4.9 eV, has (+1/0) at 0.75 eV; (0/−1) at 2.48 eV. That puts (+1/0) 4.19 eV and (0/−1) 2.45 eV below HSE06's conduction-band bottom.", "At a charge of −1, it has 2 B at 1.40 Å, where O had 2 B at 1.40 Å. At a charge of 0, with one unpaired electron and 79% of the atoms' spin on one N, it has 2 B at 1.43 Å, where O had 2 B at 1.40 Å, and lies 0.4 Å off the site. At a charge of +1, it has 2 B at 1.42 to 1.48 Å and 1 O at 1.65 Å, where O had 2 B at 1.40 Å, and lies 0.7 Å off the site.", "At a charge of +1, DD-RSH-CAM leaves a force of 1.2 eV/Å, net of any in the perfect cell, on an atom, so that state might gain up to some tenths of an eV by relaxing.", "In the study in r²SCAN, the last hole at a charge of +1 is bound hardly more deeply, if at all, than one that traps itself in the perfect crystal, which gains 1.06 eV with its self-interaction avoided. So it may belong or pass to the host, and that charge may not be stable."]}, "run_times": {"this_property": ["Our DFT code, r²SCAN DFPT permittivity and Born charges with their ground state (20 atoms, 36 k-points, further k-points of its own for the field's response): 72 s on 4 vCPUs (Intel Xeon 6975P-C).", "Our DFT code, RPA@r²SCAN dielectric matrix at one q-point with its ground state (20 atoms, 2 k-points, 1,220 empty bands, 150 eV screening cutoff): 19 s on 16 vCPUs (AMD EPYC).", "Our DFT code, DD-RSH-CAM single point (20 atoms, 20 k-points): 48 s on 16 vCPUs (AMD EPYC).", "Our DFT code, DD-RSH-CAM's screened stand-in single point with band energies (20 atoms, 20 k-points, bands at 3 k-points): 1.9 min on 16 vCPUs (Intel Xeon).", "Our DFT code, r²SCAN single point (20 atoms, 36 k-points): 14 s on 4 vCPUs (AMD EPYC).", "Our DFT code, HSE06 single point with band energies (20 atoms, 20 k-points, bands at 3 k-points): 68 s on 16 vCPUs (AMD EPYC).", "Our DFT code, r²SCAN single point with band energies (20 atoms, 72 k-points, bands at 4 k-points): 21 s on 4 vCPUs (AMD EPYC).", "Our DFT code, r²SCAN DFPT Γ-point phonons, permittivity and Born charges with their ground state (20 atoms, 36 k-points, further k-points of its own for the field's response): 64 s on 16 vCPUs (AMD EPYC).", "pydefect, finite-size charge corrections, 12 runs: 2 to 4 s each on 4 vCPUs (AMD EPYC), summing to 32 s.", "Its runs, timed or not, include those on the perfect crystal, and the semilocal search for the defect's structures."]}}